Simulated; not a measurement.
{"formula": "CsDy(SO4)2", "space_group": "P-3", "property": "relaxed structure and formation energy", "method": {"name": "r²SCAN", "program": "our DFT code", "known_error": "On compounds of trivalent lanthanides with 4f in the core in our tests, it missed measured volumes by 1.5% and five formation enthalpies by 0.1 eV per atom on average. Its competing phases and elements may have used any of our builds. Put on one zero, their energies agreed within 0.13 meV per atom in nine of ten, but about one magnetic run in fifty ended in another state."}, "notes": ["A learned potential took the relaxation's first steps, and DFT finished it. No distortion of lower symmetry was looked for, except any that an order of spins or orbitals brings, so the crystal may be unstable against one.", "The hull is built from a list of measured and predicted phases of these elements, in the same method. Most of those were relaxed by a learned potential and then loosely by DFT, which in a few left the potential's cell as it was.", "A label such as O1 counts that element's sites, in the structure's order.", "Our list of phases has no other structure of this formula, so none was compared.", "Dy is calculated as trivalent, with its 4f electrons held in the core, so their moment and levels are left out. Its PAW file is pslibrary's, regenerated with an added f projector that was set by agreement with VASP.", "Holding 4f in the core leaves false steps in formation energy from one lanthanide to the next. In our tests against measurement, and relative to La₂O₃, the sesquioxides in plain r²SCAN are bound too weakly by 0.4 eV for each Pr, 0.25 for Nd and 0.1 for Sm, and too strongly by up to 0.1 for Tb to Er and 0.2 for Tm. Gd's and Lu's, with 4f in the valence, are 0.15 and 0.2 too weak on that scale. The steps are smaller in alloys. The energy above the hull mostly cancels these steps. A frozen 4f shell overstates the lanthanides' contraction. In our r²SCAN tests against measured cells, insulators' volumes were typically 2% too large with Pr or Nd and 1 to 2% too small with Dy to Tm, against 0.5% too large with Y, La or Lu.", "The gap in r²SCAN is usually too narrow, but the 4f levels that are left out, above all Pr's and Tb's, can really lie inside a wide gap, and make the real one narrower still."], "structure": {"cell": {"a": 5.329, "c": 8.713}, "sites": [["Cs", "1a", 0, 0, 0], ["Dy", "1b", 0, 0, 0.5], ["S", "2d", "1/3", "2/3", 0.2848], ["O", "2d", "1/3", "2/3", 0.1185], ["O", "6g", 0.1166, 0.3768, 0.3452]], "relaxed_in": "r²SCAN", "before_relaxation": {"source": "a calculated one from the Alexandria database", "space_group": "P-3", "cell": {"a": 5.425, "c": 8.886}, "sites": [["Cs", "1a", 0, 0, 0], ["Dy", "1b", 0, 0, 0.5], ["S", "2d", "1/3", "2/3", 0.2876], ["O", "2d", "1/3", "2/3", 0.1234], ["O", "6g", 0.1343, 0.3752, 0.3472]]}}, "values": {"formation_energy_eV_per_atom": -2.275, "energy_above_hull_meV_per_atom": 0, "band_gap_eV": 6.49, "gap_is_direct": false, "least_direct_gap_eV": 6.51, "density_g_per_cm3": 3.78, "volume_Å3_per_atom": 17.86, "magnetic_order_without_4f_moments": "none", "dimensions_of_bonding": 3, "is_polar": false, "nearest_neighbours_Å": {"S–O": 1.45, "Dy–O": 2.23, "Cs–O": 3.25}, "neighbours": {"Cs": "12 O (6 at 3.25 and 6 at 3.49 Å)", "Dy": "6 O at 2.23 Å [DyO₆ octahedron]", "S": "4 O (1 at 1.45 and 3 at 1.49 Å)", "O1": "1 S at 1.45 Å and 3 Cs at 3.25 Å", "O2": "1 S at 1.49 Å, 1 Dy at 2.23 Å and 1 Cs at 3.49 Å"}, "lowest_mixture_of_other_formulas": [{"formula": "Dy2(SO4)3", "space_group": "Pbcn", "share_of_atoms": 0.708, "formation_energy_eV_per_atom": -2.331, "structure_is_from": "the Materials Project"}, {"formula": "Cs2SO4", "space_group": "Pnma", "share_of_atoms": 0.292, "formation_energy_eV_per_atom": -2.043, "structure_is_from": "the Materials Project"}], "energy_above_that_mixture_meV_per_atom": -28}, "notes_on_the_results": {"notes": ["Through its 6 O, Dy shares corners with 6 S. Through its 4 O, S shares corners with 3 Dy. That count leaves out Cs.", "The formation energy is relative to bcc Cs, hcp Dy (taken without spin, though weak 5d moments would lower that metal by about 20 meV per atom in r²SCAN with 4f frozen), orthorhombic S₈ and O₂ molecules.", "No moments survive from a start with parallel spins.", "The band gap is indirect, from A to Γ. The least direct gap lies at Γ."]}, "run_times": {"relaxation_and_ground_state": ["The learned potential PET-OMat, first guess at the structure, which DFT may not use (12 atoms): 8 s on 4 vCPUs (AMD EPYC).", "Our DFT code, r²SCAN single point, 2 runs (12 atoms): 10 s (192 k-points) and 12 s (48 k-points, spin-polarised) on 4 vCPUs (Intel Xeon).", "Our DFT code, r²SCAN relaxation (12 atoms, 48 k-points, 8 steps): 15 s on 4 vCPUs (Intel Xeon).", "Our DFT code, r²SCAN single point with band energies, 2 runs (12 atoms, 48 k-points): 7 s (bands at 6 k-points) and 11 s (bands at 52 k-points) on 4 vCPUs (Intel Xeon).", "Together these used 4.2 vCPU-minutes."]}}